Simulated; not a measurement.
{"formula": "W2MoSe2S4", "space_group": "P-6m2", "property": "refractive index and optical absorption", "method": {"name": "r²SCAN+rVV10 by independent particles, moved to HSE06's gap, without excitons, local fields, phonons or spin–orbit coupling", "program": "dft", "known_error": "In our tests on 54 crystals with direct gaps over 1.2 eV, it missed the refractive index measured below the gap by 3% on average, while Abbe numbers were about a quarter too high, and absorption near the edge was often only half the measured."}, "notes": ["Local fields would lower the index and the absorption most for light polarised perpendicular to its layers. In our tests on four layered semiconductors, that index less the one within the layers was 0.2 to 0.6 too high, so a large birefringence may be half the real one, and a small one many times too small or of the wrong sign. If p, d or f levels of W form a band edge, spin–orbit coupling mixes them, which can brighten a weak or forbidden transition, though not one that parity forbids, and can shrink the spread between polarisations.", "The onsets share the error of HSE06's gap. In our tests on 150 semiconductors to which it gave 1 to 4 eV, HSE06 missed the measured gap by 0.3 eV on average, and was up to about 1 eV too narrow in ionic ones.", "The remaining notes are on the crystal's structure and ground state.", "The gap in r²SCAN+rVV10 is typically 20 to 30% too narrow, by our tests."], "caution": "Some of these results are doubtful; see the notes after them.", "values": {"refractive_index_at_long_wavelengths": 3.37, "electronic_permittivity": 11.3, "refractive_index_at_589_nm": 4.35, "refractive_index_at_589_nm_by_polarisation": {"across c": 4.87, "along c": 3.07}, "birefringence_at_long_wavelengths": 0.739, "birefringence_at_589_nm": 1.797, "abbe_number": null, "onset_of_direct_absorption_at_1_per_μm_eV": 2.09, "onset_above_band_gap_eV": 0.61, "onset_of_direct_absorption_at_10_per_μm_eV": 2.21, "direct_absorption_at_589_nm_per_μm": 2.2, "efficiency_of_an_ideal_solar_cell_0.5_μm_thick_by_direct_absorption_percent": 14.8}, "structure": {"cell": {"a": 3.21, "c": 19.655}, "sites": [["W", "2g", 0, 0, 0.327], ["Mo", "1c", "1/3", "2/3", 0], ["Se", "2g", 0, 0, 0.086], ["S", "2h", "1/3", "2/3", 0.2481], ["S", "2h", "1/3", "2/3", 0.4058]], "relaxed_in": "r²SCAN+rVV10", "starting_structure": "a calculated one from the Alexandria database"}, "ground_state": {"method": "r²SCAN+rVV10", "program": "dft", "energy_above_hull_meV_per_atom": 20, "magnetic_order": "none"}, "notes_on_the_results": {"notes": ["Every transition is moved up by 0.31 eV, which makes the least direct gap 1.59 eV, as in HSE06. The band gap in HSE06 is 1.48 eV, and without phonons nothing is absorbed between the two.", "The transition across r²SCAN+rVV10's least direct gap, at H, is weak: its Kane energy 2|p|²/m is 0.05 eV, as a mean over polarisations (0.07 across c and 0.00 along c). That is summed over the 2 transitions within about 0.03 eV of the lowest. The first transition at that point whose mean Kane energy is 1 eV or more lies 0.53 eV higher.", "Direct absorption that is under 1 per μm, but can still matter in a thick piece, begins at the least direct gap of 1.59 eV.", "Some polarisation reaches 1 per μm at 2.08 eV, and at 2.68 eV all of them do, a spread of 0.59 eV. By axis, it is first reached at 2.08 eV across c and 2.68 eV along c.", "Up to 9 eV, the mean ε₂, smoothed, has peaks of 14 at 3.1 eV, 15 at 3.7 eV and 12 at 5.3 eV.", "Light of 589 nm lies above the direct gap, so the index there is the real part of a complex one, which we haven't tested and which can change fast with the wavelength. The mean index rises by 0.2623 from 656 to 486 nm, for an Abbe number of 12.8, which doesn't count, since the crystal absorbs at or near those wavelengths.", "Sunlight (AM1.5G) offers 29.7 mA/cm² above the band gap of 1.48 eV, of which a film 500 nm thick on a mirror, with no reflection at its front, absorbs 13.8 by direct transitions. With only the radiative loss of a perfect absorber with that gap, a film's efficiency would be 14.8%.", "Spin–orbit coupling, which is left out, narrows the least direct gap by 0.14 eV, and may move the onsets by as much."]}, "run_times": {"this_property": ["HSE06 single point with band energies (9 atoms, 162 k-points, bands at 1 k-point): 61 s on 16 vCPUs (AMD EPYC).", "r²SCAN+rVV10 single point with independent-particle optics, 2 runs (9 atoms, 162 k-points): 31 s (1 k-point for the optics, 29 empty bands) and 4.8 min (50 empty bands) on 4 vCPUs (AMD EPYC).", "Together these used 37 vCPU-minutes."]}}